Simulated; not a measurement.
{"formula": "MnInAlS4", "space_group": "I-4", "property": "magnetocrystalline anisotropy and orbital moments", "method": {"name": "r²SCAN with spin–orbit coupling, in the projected form, by second variation", "program": "dft", "known_error": "On insulators with first-row d³ or high-spin d⁵ ions in our tests, it missed the measured anisotropy by up to 0.35 meV per magnetic atom. On eight of those in the DFT code, second variation missed by up to 0.13 meV, which was half of that crystal's measured value, and gave the wrong sign for one with a tiny anisotropy. r²SCAN has no unique form for spins that can tilt. On 60 random magnets with small cells, in the DFT code but with older PAW data and coarser k-meshes, the spin–orbit part in its multicollinear form, which we trust less, differed from the projected form's by a median of 21%, and had the other sign for 6. In the projected form, second variation came within 10% of self-consistent runs for 56 of the 58 of those that had both."}, "notes": ["These values belong to the calculated collinear order, which may well not be the real one, and another order would have others.", "In the calculated order, spins are opposed in half of the Mn–Mn pairs at 5.44 Å and in half at 6.70 Å. The real crystal's pattern can be another.", "The anisotropy is for 0 K, and includes the dipolar energy. We haven't tested the orbital moments against measurements.", "The remaining notes are on the crystal's structure and ground state.", "r²SCAN can choose the wrong magnetic order, or give one to a crystal that really has none."], "caution": "The crystal's structure or ground state is in some doubt; see the notes after the results.", "structure": {"cell": {"a": 5.441, "c": 10.973}, "sites": [["Mn", "2a", 0, 0, 0], ["In", "2c", 0, 0.5, 0.25], ["Al", "2b", 0, 0, 0.5], ["S", "8g", 0.223, 0.2518, 0.6218]], "relaxed_in": "r²SCAN", "starting_structure": "a calculated one, made by putting other elements into a structure from the Materials Project or the Crystallography Open Database and relaxing it with the learned potential PET-OMat"}, "values": {"anisotropy_constant_MJ_per_m3": 0.017, "anisotropy_energy_meV_per_magnetic_atom": 0.017, "easy_axis": "[1 −0.01 −0.02]", "hard_axis": "[−0.01 1 −0.27]", "direction_is_clear_of_the_known_error": false, "orbital_moments_μB": {"spins along [1 −0.01 −0.02]": {"Mn": 0.004}, "spins along [0.07 1 0.90]": {"Mn": 0.005}}}, "ground_state": {"method": "r²SCAN", "program": "dft", "energy_above_hull_meV_per_atom": 24, "magnetic_order": "antiferromagnetic"}, "notes_on_the_results": {"notes": ["Spin–orbit coupling is added to the collinear state by second variation. In r²SCAN the spin moments within atomic spheres are Mn ±4.22 μB. Without spin–orbit coupling, and on a rough k-mesh, the gap is about 2.5 eV.", "The easiest direction comes out as [1 −0.01 −0.02]. Spins along [0.07 1 0.90] cost 0.0174 meV per magnetic atom more, and along [−0.01 1 −0.27], the hardest, 0.0480. The barrier between the first two is K = 0.0171 MJ/m³. K is less than semilocal functionals usually miss by in an insulator, so which direction is easier isn't settled. The order has less symmetry than the crystal, and this is for the domain whose spins are reversed by the shortest step along b and kept by that along a.", "In meV per magnetic atom, the energy along [0.07 1 0.90] less that along [1 −0.01 −0.02] is made of +0.0055 from spin–orbit coupling in second variation and +0.0118 from the dipolar fields between the atoms (without a sample's shape). Half the change in each element's spin–orbit energy is Mn +0.0050, In +0.0072, Al −0.0005, S −0.0061. That splits what two elements cause together equally between them, and would add up to the first part if second order were exact.", "Orbital moments are means over a site's atoms, projected on orthogonalised (Löwdin) atomic orbitals, in second variation, and positive where parallel to the atom's spin.", "The dipolar part is summed over the spin density of the run without spin–orbit coupling. It leaves out each atom's field on itself, taking an atom to be all the points that lie nearest to it. With touching spheres as the atoms, it would be +0.0098 meV per magnetic atom, in place of +0.0118.", "In its projected form, r²SCAN sees the spin density only along the direction that is being tested, so a tilt of the spins away from that direction has no exchange field.", "The finest k-mesh has 256 points, with a smearing of 0.05 eV. The directions are compared by their free energies at that smearing. The PAW data and the cutoff, of 528 eV, are the defaults of the DFT code.", "The remaining notes are on the crystal's structure and ground state.", "Without a U, the gap in r²SCAN of a compound with moments on an open d shell can be several times too narrow."]}, "run_times": {"this_property": ["r²SCAN single point (14 atoms, 32 k-points, spin-polarised): 20 s on 4 vCPUs (Intel Xeon).", "NumPy and SciPy, dipolar sum over the spin density: 8 s on 4 vCPUs (Intel Xeon).", "r²SCAN single point with force-theorem magnetic anisotropy, continued from the converged state, 2 runs (14 atoms, 32 k-points, spin-polarised): 61 s and 3.9 min (256-point k-mesh for the non-self-consistent bands) on 4 vCPUs (Intel Xeon).", "Together these used 21 vCPU-minutes."]}}